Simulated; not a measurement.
{"formula": "La3FeSn3", "space_group": "C2/m", "property": "altermagnetism and spin splitting", "method": {"name": "r²SCAN", "program": "dft", "known_error": "Its classing of a given order agreed with a second analysis for all 137 antiferromagnets in our tests, so it is as sure as the calculated order and structure."}, "notes": ["In the calculated order, spins are opposed in all of the Fe–Fe pairs at 3.67 Å and in none at 4.73 Å. The real crystal's pattern can be another.", "The values leave out spin–orbit coupling.", "The remaining notes are on the crystal's structure and ground state.", "r²SCAN puts the magnetic metals Cr, Fe and Co too low in energy beside many of their compounds, so one that has been made can seem unstable, most of all where that element is among its competing phases.", "r²SCAN can give a metal moments that are too large, or that the real one lacks, and can choose the wrong order."], "values": {"is_altermagnet": false, "largest_spin_moment_within_a_sphere_μB": 2.99}, "structure": {"cell": {"a": 11.874, "b": 4.734, "c": 15.471, "beta": 110.44}, "sites": [["La", "4i", 0.0235, 0, 0.3838], ["La", "4i", 0.0945, 0, 0.9179], ["La", "4i", 0.2465, 0, 0.2291], ["Fe", "4i", 0.2582, 0, 0.5926], ["Sn", "4i", 0.3526, 0, 0.4538], ["Sn", "4i", 0.375, 0, 0.9262], ["Sn", "4i", 0.4535, 0, 0.7567]], "relaxed_in": "r²SCAN", "starting_structure": "a guess, made by putting other elements into a known structure and scaling its cell"}, "ground_state": {"method": "r²SCAN", "program": "dft", "energy_above_hull_meV_per_atom": 105, "magnetic_order": "antiferromagnetic"}, "notes_on_the_results": {"notes": ["It isn't an altermagnet, since an inversion takes one spin's atoms to the other's, which makes the two spins' bands the same at every k-point. None of the orders that were searched is one."]}}